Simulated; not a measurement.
{"step": "SiBr2I* → SiBr2* + I*", "face": "C54-TiSi₂(111)", "about": "Part of a network of reactions for the thermal atomic layer deposition of TiSi2 on itself. The slab was cut from the crystal at rev-vdW-DF2's lattice (a = 4.805, b = 8.267, c = 8.541 Å), and is 6.9 Å thick, with its lowest 42% of atoms held and Si outermost. In rev-vdW-DF2 it had the lowest surface energy of 26 endings of 9 low-index faces that aren't polar, each in its smallest cell, at chemical potentials midway between those of the film's equilibria with its two neighbouring solids. In rev-vdW-DF2's tests of this slab with Cl, CO and an adatom, a finer k-mesh than the energies' moved an energy of adsorption by up to 0.01 eV (1.1%), a wider cell (where the site was the same) by 0.006 eV (0.5%), and more held layers by 0.04 eV (3.5%), where the percentages are of those energies' mean size. The film is taken to be this form of the crystal, though it may grow in another, or be amorphous.", "method": "Plane-wave PAW DFT in our DFT code. rev-vdW-DF2 made the structures and vibrations, from starts that learned potentials proposed, and r²SCAN+rVV10, optB88-vdW and RPBE are single points on those structures. optB88-vdW is close kin to rev-vdW-DF2, so their agreement shows little, and RPBE has no dispersion, so it binds large fragments too weakly. A star marks what is adsorbed. Each fragment is alone in its cell on a clean face, where a film that grows is crowded and rough. Energies are electronic, with no zero-point energy unless they say so. The slab is Ti24Si48, with its lowest 30 atoms held, in a cell of 1.36 nm² by 22.5 Å, with a dipole correction. Its k-mesh is 2×2 shifted for structures and 3×3 for energies, which are extrapolated from a Gaussian smearing of 0.2 eV. Each energy had a search for lower electronic states. rev-vdW-DF2's also tested for a magnet, and the other methods have spin only where it found one. Wavenumbers are with the slab held still, so by the reduced mass the stretch of a bond to one of its atoms is too low, by up to about half where that atom is much the lighter. Reactants and products are each at their lowest found, and apart, from runs that aren't among those timed here. Atoms count as bonded within 1.22 times the sum of their covalent radii plus 0.1 Å, and hollows of different stacking aren't told apart.", "search": "The learned potential PET-MAD began 18 scans and 40 guesses with the bonds half made, and refined the lowest, which it also tried at 24 other places. Another learned potential climbed from 32 copies of the lowest tops. DFT tried 4 of the lowest paths, and a lower one may exist. Moves between sites and conformers are taken to be faster than the step. One calculator jumped between all these structures, which is the likely cause of any warning on its trajectory's energy.", "known_errors": ["Against 15 barriers of small molecules on Ru, Rh, Ir and NiAl, derived from measurements (three are those of functionals that match molecular beams, one of them RPBE), the mean absolute error was 0.41 eV (46% of the mean size) in rev-vdW-DF2, 0.50 (55%) in r²SCAN+rVV10, 0.35 (39%) in optB88-vdW and 0.16 (18%) in RPBE. On average rev-vdW-DF2 put the 7 from the gas 0.56 eV (77%) too low, the 5 splittings on the surface 0.29 eV (31%) too low and the 3 recombinations 0.28 eV (22%) too high. In rev-vdW-DF2, 29 differences between them of over 0.2 eV (0.87 on average) were 58% off, and 86% had the right sign. So rev-vdW-DF2 missed our pass mark (0.2 eV and 25%, with differences under 50% off and 85% right in sign). RPBE met it. Trends between faces are barely tested. No measured case had a halogen, a precursor or a large ligand, or was on Mo or a silicide.", "A random 162 steps were searched again on PET-MAD alone, about three times as hard and from another seed. In rev-vdW-DF2 its top was over 0.1 eV lower (about 14% of a typical barrier) in 24, and that much higher in 11. Only 10 of the lower ones were converged saddles that lead to the products, and those were at most 0.5 eV lower.", "As a test of the program alone, VASP made r²SCAN+rVV10 single points on the same structures for 1099 steps of smaller fragments without spin. Its barriers differed from our DFT code's by a mean 0.004 eV (0.6% of their mean size), and by at most 0.03."], "outcome": "The top is a saddle that was converged on DFT's forces, with a negative curvature along its mode. DFT relaxations from its two sides gave the structures before and after it. Those could stop at 0.05 eV/Å, so either may be a shelf and no true minimum.", "top_above_the_reactants_eV": {"rev-vdW-DF2": 0.08, "r²SCAN+rVV10": 0.08, "optB88-vdW": 0.08, "RPBE": 0.03, "range": "0.05 eV, of values near zero (0.00 eV without RPBE)"}, "reaction_energy_eV": {"rev-vdW-DF2": -0.18, "r²SCAN+rVV10": -0.2, "optB88-vdW": -0.14, "RPBE": -0.19, "range": "0.06 eV, 34% of their mean size (0.06 eV without RPBE)", "signs": "agree"}, "rates": {"about": "By transition-state theory, at kT/h over the highest in free energy of the top and the two sides, with no tunnelling, diffusion or count of equivalent paths. Where two fragments meet, a constant is per site, and is to be multiplied by both coverages. The adsorbate's atoms vibrate harmonically on a rigid slab, with imaginary modes and those under 50 cm⁻¹ raised to that, which understates the entropy of what is loosely bound.", "°C": [200, 300, 400], "forward": {"rev-vdW-DF2_zero_point_change_to_the_top_eV": -0.01, "rev-vdW-DF2_prefactor_over_the_top_at_300_°C_per_s": "2.4e+12", "log10_rate_constant_per_s": {"rev-vdW-DF2": [11.5, 11.7, 11.8], "r²SCAN+rVV10": [11.6, 11.7, 11.8], "optB88-vdW": [11.6, 11.7, 11.8], "RPBE": [12.1, 12.1, 12.2], "range": [0.6, 0.4, 0.4], "range_without_RPBE": [0.1, 0.0, 0.0]}}, "backward": {"rev-vdW-DF2_zero_point_change_to_the_top_eV": 0.0, "rev-vdW-DF2_prefactor_over_the_top_at_300_°C_per_s": "1.5e+12", "log10_rate_constant_per_s": {"rev-vdW-DF2": [9.4, 9.9, 10.2], "r²SCAN+rVV10": [9.3, 9.8, 10.2], "optB88-vdW": [9.8, 10.3, 10.5], "RPBE": [9.8, 10.2, 10.5], "range": [0.5, 0.5, 0.3], "range_without_RPBE": [0.5, 0.5, 0.3]}}}, "in_rev-vdW-DF2": {"apart": {"SiBr2I*": "Si to 1 Si and 1 Ti; I to 1 Si", "SiBr2*": "Si to 2 Si and 1 Ti", "I*": "I to 1 Si and 1 Ti"}, "along_the_path": {"before": {"eV_against_the_top_on_the_structures_mesh": -0.08, "parting_Si2–I4_Å": 2.65, "bonded": "Si to 1 Si and 1 Ti; I to 1 Si"}, "top": {"eV_against_the_top_on_the_structures_mesh": 0.0, "parting_Si2–I4_Å": 3.21, "bonded": "Si to 1 Si and 1 Ti; I to 1 Si"}, "after": {"eV_against_the_top_on_the_structures_mesh": -0.18, "parting_Si2–I4_Å": 4.46, "bonded": "Si to 1 Si and 1 Ti; I to 1 Si and 1 Ti"}}, "at_the_top": {"bonds_to_the_slab_Å": {"Si2–Ti(s)": [2.5], "Si2–Si(s)": [2.62], "I4–Si(s)": [2.63]}, "own_bonds_Å": {"Br1–Si2": 2.27, "Si2–Br3": 2.27}, "bader_charge_e": -0.58, "bader_charges_e": {"Br1": -0.62, "Si2": 1.06, "Br3": -0.63, "I4": -0.39}, "work_function_eV": {"clean": 4.68, "with_it": 5.08}, "d_band_centre_of_the_bonded_atoms_when_clean_eV": 1.13, "largest_move_of_a_slab_atom_Å": 0.21, "wavenumbers_cm-1": "34i 21 24 43 59 76 81 105 138 165 379 403", "structure_Å": "Br1 0.00 0.00 2.77; Si2 -0.79 1.70 1.49; Br3 -2.38 2.66 2.81; I4 1.31 3.84 2.62; Ti(s) -0.72 2.02 -0.98; Si(s) -2.38 0.27 -0.02; Si(s) 0.58 4.04 0.11"}}, "run_times": ["a search for a fragment's poses with the learned potential PET-MAD (76 atoms): 306 s on 16 vCPUs (AMD EPYC).", "a search for a step's saddles with the learned potential PET-MAD (76 atoms): 559 s on 16 vCPUs (AMD EPYC).", "rev-vdW-DF2 search for a saddle and its ends in our DFT code, with the learned potential PET-MAD choosing the steps, 2 runs (76 atoms): 229 to 1,462 s each on 16 vCPUs (AMD EPYC, Intel Xeon).", "rev-vdW-DF2 relaxation of a slab in our DFT code (72 atoms): 25 s on 16 vCPUs (AMD EPYC).", "rev-vdW-DF2 single point on a slab in our DFT code, with a search for lower electronic states, 3 runs (72 to 76 atoms): 15 to 176 s each on 16 vCPUs (AMD EPYC).", "r²SCAN+rVV10 single point on a slab in our DFT code, with a search for lower electronic states, 2 runs (72 to 76 atoms): 68 to 218 s each on 16 vCPUs (AMD EPYC, Intel Xeon).", "optB88-vdW single point on a slab in our DFT code, with a search for lower electronic states, 2 runs (72 to 76 atoms): 23 to 43 s each on 16 vCPUs (AMD EPYC).", "RPBE single point on a slab in our DFT code, with a search for lower electronic states, 2 runs (72 to 76 atoms): 31 to 41 s each on 16 vCPUs (AMD EPYC, Intel Xeon).", "searches for saddles and their ends with a learned potential, and not DFT (76 atoms): 6 s on one shared H100.", "rev-vdW-DF2 force constants of an adsorbate by finite differences in our DFT code (76 atoms): 270 s on 16 vCPUs (AMD EPYC)."]}